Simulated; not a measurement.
{"formula": "Ba(AsF6)F", "space_group": "P-1", "property": "point defect", "of": {"defect": "interstitial F"}, "method": {"name": "HSE06 supercell at one k-point, with the atoms held where r²SCAN left them after a search in PBEsol, and corrected for its size", "program": "VASP 6.6.1, with our DFT code for the band gap and the permittivities, and pydefect 0.10.1 for the correction"}, "notes": ["Charges from +1 to −1 were calculated, in a supercell of 90 atoms whose images lie 10.9 Å apart. There, at one mean-value k-point, away from Γ, VASP relaxed ten defect structures with PBEsol, and then, with r²SCAN, the best at each charge that the defect held. A relaxation stops, often at its first step in the second functional, once it is predicted to gain under 4 meV more in the first or 8 meV in the second, and that gain is counted. One that runs out of steps may have up to 50 meV left. The size correction (after Kumagai and Oba) uses a static permittivity of 6.8 to 8.1 by axis.", "Each charge's spin was chosen at a k-point that splits degenerate levels, and in PBEsol unless another came close there, so a higher one may be the true one. Only its likeliest places were calculated, so a lower one may have been missed. Only the nearest neighbours are listed, so longer bonds may be left out.", "The remaining notes are on the crystal's structure and ground state.", "The gap of a halide in r²SCAN is typically 25 to 35% too narrow, by our tests."], "caution": "Some of these results are doubtful; see the notes after them.", "structure": {"cell": {"a": 4.75, "b": 7.469, "c": 7.633, "alpha": 106.83, "beta": 102.17, "gamma": 90.23}, "sites": [["Ba", "2i", 0.1691, 0.3368, 0.2783], ["As", "2i", 0.3543, 0.1872, 0.7902], ["F", "2i", 0.0882, 0.0642, 0.846], ["F", "2i", 0.1305, 0.1816, 0.5783], ["F", "2i", 0.212, 0.3956, 0.9007], ["F", "2i", 0.2851, 0.5809, 0.5994], ["F", "2i", 0.3776, 0.6884, 0.2565], ["F", "2i", 0.4258, 0.7995, 0.9905], ["F", "2i", 0.4899, 0.977, 0.6895]], "relaxed_in": "r²SCAN", "starting_structure": "a guess, made by putting other elements into another crystal's structure, and relaxing or resizing it with learned potentials"}, "values": {"host_band_gap_eV": 6.39, "stable_charges": [1, 0, -1], "transition_levels": [{"charges": "+1/0", "above_valence_band_eV": 0.97, "below_conduction_band_eV": 5.42}, {"charges": "0/-1", "above_valence_band_eV": 2.14, "below_conduction_band_eV": 4.25}]}, "ground_state": {"method": "r²SCAN", "program": "our DFT code", "energy_above_hull_meV_per_atom": 0, "magnetic_order": "none"}, "notes_on_the_results": {"notes": ["VASP then ran HSE06 on three of the defect's structures and on the perfect cell, with the atoms held. Those are the states that were stable in r²SCAN or might become so, and the hybrid hasn't tested any other charge. The valence-band top is the perfect cell's highest level, moved by r²SCAN's step from its k-point to the true top, and the gap of 6.4 eV is HSE06's by our DFT code.", "As the Fermi level rises through the gap, the defect's charge goes from +1 to 0, then −1. (+1/0) lies 0.97 eV above the valence-band top and 5.42 eV below the conduction-band bottom. (0/−1) lies 2.14 eV above the valence-band top and 4.25 eV below the conduction-band bottom.", "Counting from the valence-band top, the study from r²SCAN's energies, in the same gap, has (+1/0) at 1.34 eV; (0/−1) at 2.20 eV.", "At a charge of −1, it has 5 F at 2.36 to 2.81 Å and 2 Ba at 2.52 Å, and 2 F atoms have moved 0.9 to 1.0 Å away from it. At a charge of 0, with one unpaired electron and 77% of the atoms' spin on one F, it has 2 F at 2.03 Å. At a charge of +1, it has 2 F at 1.70 Å.", "At a charge of +1, HSE06 leaves a force of 0.7 eV/Å, net of any in the perfect cell, on an atom, so that state might gain up to some tenths of an eV by relaxing.", "In the study in r²SCAN, the last hole at a charge of +1 is bound hardly more deeply, if at all, than one that traps itself in the perfect crystal, which gains 1.82 eV with its self-interaction avoided. So it may belong or pass to the host, and that charge may not be stable. HSE06 often makes so wide a gap too narrow, by a few tenths of an eV or, in the widest, by over 2 eV, so levels may lie further from one edge or both than is given, and one just inside the true gap may be missed."], "on_the_method": {"known_error": "This sort of defect wasn't checked systematically, but donors' levels deeper than 0.1 eV were 0.3 eV from measured ones on average, and anion vacancies' 0.5 eV."}}, "run_times": {"this_property": ["Our DFT code, r²SCAN single point (18 atoms, 45 k-points): 18 s on 4 vCPUs (AMD EPYC).", "Our DFT code, HSE06 single point with band energies (18 atoms, 24 k-points, bands at 3 k-points): 83 s on 16 vCPUs (AMD EPYC).", "Our DFT code, r²SCAN single point with band energies (18 atoms, 72 k-points, bands at 4 k-points): 8 s on 16 vCPUs (AMD EPYC).", "Our DFT code, r²SCAN DFPT Γ-point phonons, permittivity and Born charges with their ground state (18 atoms, 45 k-points, further k-points of its own for the field's response): 59 s on 16 vCPUs (AMD EPYC).", "pydefect, finite-size charge corrections, 12 runs: 2 to 3 s each on 4 vCPUs, summing to 28 s.", "Its runs, timed or not, include those on the perfect crystal, and the semilocal search for the defect's structures."]}}